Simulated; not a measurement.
{"material": "amorphous Ba₃₉Al₃₃Si₁₈B₁₀ oxynitride with 34% N", "nominal_atomic_percent": {"Al": 15.05, "B": 4.56, "Ba": 17.79, "N": 18.49, "O": 35.89, "Si": 8.21}, "how_its_cells_were_made": "The learned potential PET-MAD-S 1.6 cooled 6 melts of about 101 atoms (starting temperature 3900 to 4500 K) at 110 to 120 K/ps, with its pressure corrected to DFT's, to 45% of their starting temperature, and then to 300 K in a few ps. VASP, in r²SCAN+rVV10 without spin, then relaxed each glass's atoms and volume at 0 K. Springs kept the hot anions from pairing. So fast a quench leaves more disorder than a real glass has, and the composition may really crystallise or unmix.", "caution": "Some of these results are doubtful; see the notes after them.", "cell": "Number 5 of 6. One cell's values scatter about the glass's.", "atoms_in_the_cell": {"Al": 15, "B": 5, "Ba": 18, "N": 18, "O": 35, "Si": 7}, "structure": {"method": "A learned potential's quench, last relaxed in r²SCAN+rVV10 by our DFT code.", "cubic_cell_side_angstrom": 11.629, "positions_angstrom": {"Al": [[11.34, 4.44, 11.17], [11.2, 1.05, 3.73], [2.01, 9.12, 11.4], [8.67, 11.25, 3.94], [9.39, 10.51, 6.25], [5.42, 1.93, 9.16], [3.95, 3.34, 1.75], [8.32, 1.06, 8.27], [2.64, 8.19, 2.63], [10.31, 3.94, 2.29], [11.21, 10.0, 11.28], [9.72, 2.23, 5.8], [1.49, 9.51, 8.94], [2.93, 2.47, 4.49], [2.18, 6.97, 7.48]], "B": [[8.68, 2.05, 3.75], [4.75, 8.6, 4.54], [5.37, 4.04, 10.98], [6.93, 5.47, 6.95], [9.5, 9.62, 1.74]], "Ba": [[9.19, 0.97, 0.68], [5.52, 7.18, 1.09], [4.14, 5.69, 4.8], [0.79, 4.13, 7.77], [7.69, 7.82, 4.63], [5.29, 11.62, 2.81], [2.65, 5.61, 10.92], [5.76, 11.05, 6.52], [1.62, 10.74, 5.82], [9.49, 6.96, 0.34], [1.47, 1.61, 0.6], [11.41, 7.13, 4.48], [8.17, 3.94, 9.43], [5.42, 7.54, 8.58], [6.95, 4.03, 2.78], [10.36, 7.83, 8.29], [11.35, 0.96, 8.82], [7.33, 10.32, 10.41]], "N": [[4.1, 2.82, 8.17], [2.38, 4.11, 1.47], [4.31, 8.71, 3.27], [5.98, 2.75, 10.79], [9.91, 2.27, 3.07], [1.38, 9.17, 3.57], [9.55, 9.73, 0.36], [2.77, 10.18, 10.13], [4.19, 1.63, 1.19], [5.78, 4.88, 7.14], [5.29, 8.39, 5.73], [0.16, 4.57, 3.25], [0.51, 8.67, 10.3], [5.06, 4.91, 9.88], [3.23, 5.63, 7.91], [10.07, 0.37, 5.14], [1.21, 1.88, 3.91], [4.82, 0.55, 10.21]], "O": [[0.35, 5.68, 0.8], [6.17, 6.18, 3.35], [7.86, 10.43, 5.23], [3.55, 0.11, 7.93], [5.25, 9.99, 8.78], [10.59, 3.31, 0.64], [9.08, 5.19, 2.22], [1.63, 1.75, 7.28], [2.03, 6.49, 2.9], [5.08, 4.45, 0.71], [2.07, 3.94, 5.17], [10.25, 5.31, 10.08], [9.34, 2.27, 7.48], [10.54, 8.87, 2.45], [8.77, 11.04, 7.82], [8.73, 1.39, 9.91], [0.6, 6.64, 6.91], [11.34, 0.08, 11.02], [11.11, 3.3, 5.59], [8.31, 2.78, 4.86], [2.52, 8.6, 7.77], [8.53, 10.12, 2.6], [9.97, 8.88, 6.02], [11.33, 11.33, 2.65], [6.5, 0.34, 0.68], [8.0, 6.17, 6.89], [2.95, 8.09, 0.83], [0.97, 3.64, 10.29], [7.1, 7.77, 10.78], [3.68, 1.39, 5.7], [7.78, 1.04, 3.34], [0.91, 9.91, 0.97], [0.36, 10.34, 7.9], [6.64, 1.39, 8.02], [4.26, 3.17, 3.54]], "Si": [[3.22, 1.64, 7.31], [0.31, 9.82, 2.51], [1.31, 5.18, 2.11], [4.48, 4.52, 8.28], [4.06, 10.95, 9.38], [5.35, 1.31, 0.0], [0.65, 3.45, 4.44]]}}, "density": {"method": "The volume that VASP's r²SCAN+rVV10 gave after the learned potential's quench.", "known_error": "It was 4% from the measured density (root mean square) in 45 oxide glasses and dense films.", "g_per_cm3": 4.16}, "thermal_conductivity": {"method": "Calculated by the harmonic theory of Allen and Feldman, in r²SCAN+rVV10 without spin, by our plane-wave PAW DFT code. That relaxed the cell's atoms again at its volume, to 0.003 eV/Å, and found its force constants by perturbation theory, at 500 eV and Γ. They were interpolated to 4×4×4 wavevectors, with the long-ranged forces of the Born charges. A mode's diffusivity sums its couplings to the others by the heat flux, and we gave that sum's delta function a Gaussian's standard deviation of 1.2 meV, which is four spacings of the lower half of the modes. The modes have Bose–Einstein statistics, and the structure is frozen at every temperature. Anharmonicity, the long free paths of sound waves, any electrons' heat and a film's interfaces are left out.", "known_error": "It usually reads low, and it failed its check on films. For about 55 bulk oxide glasses at room temperature, it gave a median 0.8 of the measured value, and 0.65 to 1.1 for eight in ten. About a quarter of those were measured as diffusivities, which we multiplied by our own heat capacities. For 19 oxide and nitride films the median was 0.8 too, but that range was 0.5 to 1.6, and it predicted the changes between one laboratory's films no better than assuming none. In–Zn and In–Ga–Zn oxides read 0.45 to 0.75, and no oxide of Hf or Zr could be checked. Other temperatures are nearly unchecked, and the cold values can be much lower still, as Si₃N₄'s was at 100 K.", "at_300_k_w_per_m_k": 0.513, "along_x_y_and_z_at_300_k_w_per_m_k": [0.462, 0.507, 0.568], "by_temperature_w_per_m_k": {"100 K": 0.293, "150 K": 0.383, "200 K": 0.443, "250 K": 0.484, "300 K": 0.513, "400 K": 0.55, "500 K": 0.571, "600 K": 0.583}}, "dielectric_response": {"method": "Perturbation theory in r²SCAN+rVV10 by our DFT code, on a shifted 2×2×2 mesh, with the ions' part from the harmonic modes at Γ. One soft mode can dominate that part in a cell.", "known_error": "These weren't themselves checked against measurements. In 356 oxide cells both constants were a median 2% above those of a method in VASP, whose static constant erred by about 25% against measured oxides. That one was 1.6 to 1.8 times too high for five of nine films with much La or Zr, and only 0.4 to 0.6 of the four highest measured constants, those of Nb₂O₅, SrTa₂O₆, LaLuO₃ and a bismuth borate.", "electronic_dielectric_constant": 3.37, "static_dielectric_constant": 12.3, "mean_born_charges_e": {"Al": 2.45, "B": 1.56, "Ba": 2.63, "N": -2.29, "O": -2.06, "Si": 3.03}}, "notes_on_the_results": {"caution": ["In this cell, as last relaxed in r²SCAN+rVV10 by our DFT code, boron has only two neighbours within 2 Å at 2 of 5 sites. The learned potential's fast quench often leaves such atoms, which a real glass needn't have. In r²SCAN+rVV10, cells with them typically have a harmonic mode at 1,800 to 2,100 cm⁻¹, which cells without them lack."]}, "run_times": ["r²SCAN+rVV10 relaxation, perturbation theory with a field and Allen–Feldman sums in our DFT code (98 atoms): 496 s on 16 vCPUs (AMD EPYC)."]}